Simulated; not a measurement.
{"step": "Ti(CH3)* → Ti* + CH3*", "face": "C54-TiSi₂(131)", "about": "Part of a network of reactions for the thermal atomic layer deposition of TiSi2 on itself. The slab was cut from the crystal at rev-vdW-DF2's lattice (a = 4.805, b = 8.267, c = 8.541 Å), and is 7.5 Å thick, with its lowest 50% of atoms held and Si and Ti outermost. In rev-vdW-DF2 its surface energy is 10% above that of the lowest face that was tried, (111), at chemical potentials midway between those of the film's equilibria with its two neighbouring solids. In rev-vdW-DF2's tests of this slab with Cl, CO and an adatom, a finer k-mesh than the energies' moved an energy of adsorption by up to 0.01 eV (0.8%), a wider cell (where the site was the same) by 0.008 eV (0.5%), and more held layers by 0.01 eV (0.7%), where the percentages are of those energies' mean size. By rev-vdW-DF2's static energies this ending would take up more Si even at the film's Si-poor limit, so a lone fragment here binds to a face that would probably be partly covered. The film is taken to be this form of the crystal, though it may grow in another, or be amorphous.", "method": "Plane-wave PAW DFT in our DFT code. rev-vdW-DF2 made the structures and vibrations, from starts that learned potentials proposed, and r²SCAN+rVV10, optB88-vdW and RPBE are single points on those structures. optB88-vdW is close kin to rev-vdW-DF2, so their agreement shows little, and RPBE has no dispersion, so it binds large fragments too weakly. A star marks what is adsorbed. Each fragment is alone in its cell on a clean face, where a film that grows is crowded and rough. Energies are electronic, with no zero-point energy unless they say so. The slab is Ti24Si48, with its lowest 36 atoms held, in a cell of 1.11 nm² by 22.5 Å, with a dipole correction. Its k-mesh is 2×2 shifted for structures and 3×3 shifted for energies, which are extrapolated from a Gaussian smearing of 0.2 eV. Each energy had a search for lower electronic states. rev-vdW-DF2's also tested for a magnet, and the other methods have spin only where it found one. Wavenumbers are with the slab held still, so by the reduced mass the stretch of a bond to one of its atoms is too low, by up to about half where that atom is much the lighter. Reactants and products are each at their lowest found, and apart, from runs that aren't among those timed here. Atoms count as bonded within 1.22 times the sum of their covalent radii plus 0.1 Å, and hollows of different stacking aren't told apart.", "search": "The learned potential PET-MAD began 18 scans and 40 guesses with the bonds half made, and refined the lowest, which it also tried at 24 other places. Another learned potential climbed from 32 copies of the lowest tops. DFT tried 4 of the lowest paths, and a lower one may exist. Moves between sites and conformers are taken to be faster than the step. One calculator jumped between all these structures, which is the likely cause of any warning on its trajectory's energy.", "known_errors": ["Against 15 barriers of small molecules on Ru, Rh, Ir and NiAl, derived from measurements (three are those of functionals that match molecular beams, one of them RPBE), the mean absolute error was 0.41 eV (46% of the mean size) in rev-vdW-DF2, 0.50 (55%) in r²SCAN+rVV10, 0.35 (39%) in optB88-vdW and 0.16 (18%) in RPBE. On average rev-vdW-DF2 put the 7 from the gas 0.56 eV (77%) too low, the 5 splittings on the surface 0.29 eV (31%) too low and the 3 recombinations 0.28 eV (22%) too high. In rev-vdW-DF2, 29 differences between them of over 0.2 eV (0.87 on average) were 58% off, and 86% had the right sign. So rev-vdW-DF2 missed our pass mark (0.2 eV and 25%, with differences under 50% off and 85% right in sign). RPBE met it. Trends between faces are barely tested. No measured case had a halogen, a precursor or a large ligand, or was on Mo or a silicide.", "In all 26 whole reactions that were checked against tabulated enthalpies (of metal halides, carbonyls and RuO₄), all four methods put the way from the gaseous precursor to the film too far uphill, by a mean 1.6 to 1.9 eV a molecule (47% to 57% of the mean size). Their spread doesn't show this error, and how it's shared among the steps is unknown.", "A random 162 steps were searched again on PET-MAD alone, about three times as hard and from another seed. In rev-vdW-DF2 its top was over 0.1 eV lower (about 14% of a typical barrier) in 24, and that much higher in 11. Only 10 of the lower ones were converged saddles that lead to the products, and those were at most 0.5 eV lower.", "As a test of the program alone, VASP made r²SCAN+rVV10 single points on the same structures for 1099 steps of smaller fragments without spin. Its barriers differed from our DFT code's by a mean 0.004 eV (0.6% of their mean size), and by at most 0.03."], "outcome": "The top is a saddle that was converged on DFT's forces, with a negative curvature along its mode. DFT relaxations from its two sides gave the structures before and after it. Those could stop at 0.05 eV/Å, so either may be a shelf and no true minimum.", "top_above_the_reactants_eV": {"rev-vdW-DF2": 0.81, "r²SCAN+rVV10": 0.97, "optB88-vdW": 0.85, "RPBE": 0.9, "range": "0.16 eV, 18% of their mean size (0.16 eV without RPBE)"}, "reaction_energy_eV": {"rev-vdW-DF2": 0.42, "r²SCAN+rVV10": 0.48, "optB88-vdW": 0.44, "RPBE": 0.49, "range": "0.07 eV, 15% of their mean size (0.06 eV without RPBE)", "signs": "agree"}, "rates": {"about": "By transition-state theory, at kT/h over the highest in free energy of the top and the two sides, with no tunnelling, diffusion or count of equivalent paths. Where two fragments meet, a constant is per site, and is to be multiplied by both coverages. The adsorbate's atoms vibrate harmonically on a rigid slab, with imaginary modes and those under 50 cm⁻¹ raised to that, which understates the entropy of what is loosely bound.", "°C": [200, 300, 400], "forward": {"rev-vdW-DF2_zero_point_change_to_the_top_eV": 0.0, "rev-vdW-DF2_prefactor_over_the_top_at_300_°C_per_s": "2.8e+12", "log10_rate_constant_per_s": {"rev-vdW-DF2": [3.9, 5.4, 6.4], "r²SCAN+rVV10": [2.2, 4.0, 5.2], "optB88-vdW": [3.4, 5.0, 6.1], "RPBE": [2.9, 4.6, 5.7], "range": [1.7, 1.4, 1.2], "range_without_RPBE": [1.7, 1.4, 1.2]}}, "backward": {"rev-vdW-DF2_zero_point_change_to_the_top_eV": -0.06, "rev-vdW-DF2_prefactor_over_the_top_at_300_°C_per_s": "7.2e+12", "log10_rate_constant_per_s": {"rev-vdW-DF2": [9.3, 9.9, 10.4], "r²SCAN+rVV10": [8.3, 9.1, 9.7], "optB88-vdW": [9.0, 9.7, 10.2], "RPBE": [9.1, 9.8, 10.3], "range": [1.0, 0.8, 0.7], "range_without_RPBE": [1.0, 0.8, 0.7]}}}, "in_rev-vdW-DF2": {"apart": {"Ti(CH3)*": "Ti to 3 Si and 2 Ti; C to 1 Ti", "Ti*": "Ti to 4 Si and 1 Ti", "CH3*": "C to 1 Si"}, "along_the_path": {"before": {"eV_against_the_top_on_the_structures_mesh": -0.8, "parting_Ti1–C2_Å": 2.21, "bonded": "Ti to 4 Si and 2 Ti; C to 1 Ti"}, "top": {"eV_against_the_top_on_the_structures_mesh": 0.0, "parting_Ti1–C2_Å": 2.41, "bonded": "Ti to 4 Si and 1 Ti; C to 1 Si and 1 Ti"}, "after": {"eV_against_the_top_on_the_structures_mesh": -0.18, "parting_Ti1–C2_Å": 3.31, "bonded": "Ti to 4 Si and 2 Ti; C to 1 Si"}}, "at_the_top": {"bonds_to_the_slab_Å": {"Ti1–Si(s)": [2.33, 2.56, 2.58, 2.77], "Ti1–Ti(s)": [2.8], "C2–Si(s)": [2.29], "C2–Ti(s)": [2.6]}, "own_bonds_Å": {"Ti1–C2": 2.41, "C2–H3": 1.13, "C2–H4": 1.1, "C2–H5": 1.13}, "bader_charge_e": 0.45, "bader_charges_e": {"Ti1": 1.04, "C2": -0.53, "H3": -0.06, "H4": 0.05, "H5": -0.05}, "work_function_eV": {"clean": 4.38, "with_it": 3.86}, "d_band_centre_of_the_bonded_atoms_when_clean_eV": 1.09, "largest_move_of_a_slab_atom_Å": 0.5, "wavenumbers_cm-1": "166i 142 154 191 211 272 331 585 646 1262 1290 1400 2653 2712 2989", "structure_Å": "Ti1 0.00 0.00 1.09; C2 -0.32 -2.19 2.06; H3 0.13 -1.41 2.74; H4 -1.19 -2.56 2.62; H5 0.42 -3.03 2.13; Ti(s) -2.17 0.29 -0.65; Si(s) 0.44 -1.00 -0.96; Si(s) 2.10 1.03 0.06; Si(s) -1.56 -2.08 0.14; Si(s) -0.77 2.26 0.11; Ti(s) 0.90 -3.21 0.00"}}, "run_times": ["a search for a fragment's poses with the learned potential PET-MAD (77 atoms): 251 s on 16 vCPUs (Intel Xeon).", "a search for a step's saddles with the learned potential PET-MAD (77 atoms): 960 s on 16 vCPUs (AMD EPYC).", "rev-vdW-DF2 search for a saddle and its ends in our DFT code, with the learned potential PET-MAD choosing the steps, 2 runs (77 atoms): 601 to 1,812 s each on 16 vCPUs (Intel Xeon).", "rev-vdW-DF2 relaxation of a slab in our DFT code (72 atoms): 31 s on 16 vCPUs (AMD EPYC).", "rev-vdW-DF2 single point on a slab in our DFT code, with a search for lower electronic states, 3 runs (72 to 77 atoms): 17 to 180 s each on 16 vCPUs (AMD EPYC, Intel Xeon).", "r²SCAN+rVV10 single point on a slab in our DFT code, with a search for lower electronic states, 2 runs (72 to 77 atoms): 97 to 235 s each on 16 vCPUs (AMD EPYC, Intel Xeon).", "optB88-vdW single point on a slab in our DFT code, with a search for lower electronic states, 2 runs (72 to 77 atoms): 41 to 67 s each on 16 vCPUs (AMD EPYC, Intel Xeon).", "RPBE single point on a slab in our DFT code, with a search for lower electronic states, 2 runs (72 to 77 atoms): 30 to 38 s each on 16 vCPUs (AMD EPYC, Intel Xeon).", "searches for saddles and their ends with a learned potential, and not DFT (77 atoms): 36 s on one shared H100.", "rev-vdW-DF2 force constants of an adsorbate by finite differences in our DFT code (77 atoms): 320 s on 16 vCPUs (AMD EPYC)."]}